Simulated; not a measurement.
{"material": "amorphous Hf₇₀Te₃₀ oxide", "nominal_atomic_percent": {"Hf": 23.33, "O": 66.67, "Te": 10.0}, "how_its_cells_were_made": "The learned potential PET-MAD-S 1.6 cooled 6 melts of about 100 atoms (starting temperature 4000 to 4400 K) at 89 to 98 K/ps, with its pressure corrected to DFT's, to 45% of their starting temperature, and then to 300 K in a few ps. VASP, in r²SCAN+rVV10 without spin, then relaxed each glass's atoms and volume at 0 K. Springs kept the hot anions from pairing. So fast a quench leaves more disorder than a real glass has, and the composition may really crystallise or unmix.", "cell": "Number 2 of 6. One cell's values scatter about the glass's.", "atoms_in_the_cell": {"Hf": 23, "O": 66, "Te": 10}, "structure": {"method": "A learned potential's quench, last relaxed in r²SCAN+rVV10 by our DFT code.", "cubic_cell_side_angstrom": 11.08, "positions_angstrom": {"Hf": [[5.41, 0.61, 1.34], [5.19, 3.92, 1.49], [5.49, 8.17, 2.34], [0.37, 4.16, 2.95], [3.1, 9.33, 5.17], [4.78, 4.41, 7.21], [10.76, 6.89, 1.36], [1.25, 3.13, 5.89], [0.29, 2.46, 9.45], [5.91, 2.51, 9.76], [7.82, 7.38, 0.13], [0.07, 11.07, 7.18], [0.35, 8.08, 4.32], [2.02, 5.0, 0.13], [8.35, 7.33, 3.55], [2.34, 9.49, 1.26], [4.66, 7.0, 10.29], [9.62, 5.18, 5.97], [7.66, 5.55, 8.44], [6.26, 4.98, 4.52], [8.9, 4.17, 0.48], [9.05, 8.62, 6.62], [2.44, 1.83, 1.48]], "O": [[2.8, 6.22, 9.6], [4.09, 5.13, 0.29], [10.25, 2.01, 7.65], [1.11, 0.22, 1.71], [5.99, 0.47, 10.46], [4.55, 4.89, 3.18], [8.59, 3.99, 7.3], [6.54, 5.58, 6.58], [4.27, 9.05, 6.76], [9.61, 0.78, 3.14], [7.54, 8.37, 1.95], [2.21, 3.95, 1.9], [1.71, 2.0, 7.7], [0.35, 0.38, 9.26], [8.29, 5.34, 4.45], [4.68, 6.63, 7.95], [5.96, 6.76, 0.84], [4.55, 0.62, 6.6], [0.33, 1.25, 5.49], [2.03, 7.52, 5.35], [9.76, 2.8, 10.45], [4.37, 2.51, 8.36], [3.26, 0.06, 4.21], [4.33, 2.08, 2.58], [3.9, 8.23, 0.94], [1.11, 9.29, 10.79], [5.56, 10.14, 2.41], [7.99, 8.67, 4.99], [9.0, 6.68, 7.44], [8.73, 5.57, 10.16], [10.58, 3.73, 4.8], [6.07, 4.27, 8.78], [8.8, 6.11, 1.6], [2.73, 4.56, 7.32], [10.14, 8.29, 2.75], [10.98, 4.81, 0.96], [1.7, 2.55, 10.86], [10.47, 9.23, 8.42], [7.25, 1.36, 1.93], [6.38, 6.8, 3.64], [4.29, 8.29, 4.02], [6.89, 3.65, 0.22], [5.6, 3.36, 5.69], [7.02, 8.57, 7.58], [6.77, 3.72, 2.95], [10.86, 9.47, 5.78], [9.96, 7.1, 5.27], [3.1, 2.48, 5.38], [2.08, 10.61, 6.88], [1.11, 2.16, 3.19], [9.89, 7.97, 10.92], [0.31, 6.16, 3.26], [4.29, 5.75, 5.46], [1.58, 6.79, 0.85], [7.67, 9.29, 10.28], [1.79, 9.02, 3.15], [1.9, 4.58, 4.51], [4.95, 8.99, 9.71], [9.43, 3.32, 2.34], [0.31, 4.71, 6.93], [3.45, 0.07, 0.91], [9.0, 10.94, 7.02], [0.89, 4.59, 9.42], [7.5, 1.73, 8.66], [6.62, 6.85, 9.59], [4.55, 2.45, 0.23]], "Te": [[1.56, 5.83, 8.09], [8.17, 2.23, 3.29], [8.44, 1.85, 7.06], [5.56, 7.66, 6.57], [0.32, 0.42, 3.59], [10.46, 9.81, 10.23], [6.4, 10.01, 9.13], [3.24, 0.78, 7.97], [3.1, 5.99, 4.0], [4.5, 1.44, 4.76]]}}, "density": {"method": "The volume that VASP's r²SCAN+rVV10 gave after the learned potential's quench.", "known_error": "It was 4% from the measured density (root mean square) in 45 oxide glasses and dense films.", "g_per_cm3": 7.86}, "thermal_conductivity": {"method": "Calculated by the harmonic theory of Allen and Feldman, in r²SCAN+rVV10 without spin, by our plane-wave PAW DFT code. That relaxed the cell's atoms again at its volume, to 0.003 eV/Å, and found its force constants by perturbation theory, at 500 eV and Γ. They were interpolated to 4×4×4 wavevectors, with the long-ranged forces of the Born charges. A mode's diffusivity sums its couplings to the others by the heat flux, and we gave that sum's delta function a Gaussian's standard deviation of 1.1 meV, which is four spacings of the lower half of the modes. The modes have Bose–Einstein statistics, and the structure is frozen at every temperature. Anharmonicity, the long free paths of sound waves, any electrons' heat and a film's interfaces are left out.", "known_error": "It usually reads low, and it failed its check on films. For about 55 bulk oxide glasses at room temperature, it gave a median 0.8 of the measured value, and 0.65 to 1.1 for eight in ten. About a quarter of those were measured as diffusivities, which we multiplied by our own heat capacities. For 19 oxide and nitride films the median was 0.8 too, but that range was 0.5 to 1.6, and it predicted the changes between one laboratory's films no better than assuming none. In–Zn and In–Ga–Zn oxides read 0.45 to 0.75, and no oxide of Hf or Zr could be checked. Other temperatures are nearly unchecked, and the cold values can be much lower still, as Si₃N₄'s was at 100 K.", "at_300_k_w_per_m_k": 0.739, "along_x_y_and_z_at_300_k_w_per_m_k": [0.778, 0.701, 0.739], "by_temperature_w_per_m_k": {"100 K": 0.37, "150 K": 0.505, "200 K": 0.609, "250 K": 0.685, "300 K": 0.739, "400 K": 0.808, "500 K": 0.847, "600 K": 0.87}}, "dielectric_response": {"method": "Perturbation theory in r²SCAN+rVV10 by our DFT code, on a shifted 2×2×2 mesh, with the ions' part from the harmonic modes at Γ. One soft mode can dominate that part in a cell.", "known_error": "These weren't themselves checked against measurements. In 356 oxide cells both constants were a median 2% above those of a method in VASP, whose static constant erred by about 25% against measured oxides. That one was 1.6 to 1.8 times too high for five of nine films with much La or Zr, and only 0.4 to 0.6 of the four highest measured constants, those of Nb₂O₅, SrTa₂O₆, LaLuO₃ and a bismuth borate.", "electronic_dielectric_constant": 4.35, "static_dielectric_constant": 19.0, "mean_born_charges_e": {"Hf": 5.07, "O": -2.43, "Te": 4.38}}, "run_times": ["r²SCAN+rVV10 relaxation, perturbation theory with a field and Allen–Feldman sums in our DFT code (99 atoms): 827 s on 16 vCPUs (AMD EPYC)."]}